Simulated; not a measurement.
{"property": "core-level binding energies and their shifts (XPS)", "surface": "hydroxylated MgO(111), with 13.1 bridging OH per nm²", "species": "CF2 (difluorocarbene), adsorbed whole. Its C is bonded to 1 O of the surface. It accepts 2 hydrogen bonds.", "structure_from": "r²SCAN+rVV10 in our DFT code relaxed it, after a search with a learned potential. It's the lowest structure found in which the adsorbate stays whole, but the search also met a lower product of a reaction. In that functional it lies at -0.77 eV from the clean slab and the free adsorbate.", "series": ["Core levels after adsorption of CF2 on hydroxylated crystalline oxides, changing the oxide"], "slab": "The slab was cut from the bulk crystal, with 3 layers of Mg, of which the lowest is held. Both its outer planes are of OH. Here its cell has 24 H, 48 O, 36 Mg, C and 2 F in all, on 0.91 nm², which makes 1.09 of the added species per nm².", "definition": "A binding energy is the energy that takes one electron out of that atom's core shell, with the other electrons relaxed and the nuclei held, as in the main line of an X-ray photoelectron spectrum (XPS). It counts from the clean face's vacuum level, with the substrate's own lines held where they are on the clean face, as spectra are aligned in practice. A measured spectrum counts from the sample's Fermi level, and so lies several eV lower, so it's the distances between the lines here, the substrate's included, that compare with one. A shift is this line less the other, so that a positive one is a higher binding energy. Its initial-state part is the change in the depth of the shell's Kohn–Sham level without a hole, and its final-state part is the rest, which is negative where the hole is better screened. Satellites, multiplets and vibrations are left out.", "method": "Plane-wave PAW DFT in VASP 6.6.1, in r²SCAN, HSE06 and PBEsol, all on that one structure, with a cutoff of 450 eV, real-space projectors, Gaussian smearing of 0.05 eV, the Γ point, and the Coulomb kernel cut off across the vacuum. The PAW files are H, O, Mg_GW, C and F. Each energy is the difference of two self-consistent total energies, with and without the hole (ΔSCF). The hole is spherical and has no spin, and the rest of the core is frozen. The runs have no spin. The electron leaves the slab. Our own classical correction turns the thin slab, with a hole in every cell, into a thick solid with one hole. It treats the hole as a charge in a layered dielectric (after Komsa and Pasquarello, Phys. Rev. Lett. 110, 095505, 2013), whose permittivity is the slab's own answer to a field in r²SCAN. With a hole the bands' fillings are held, with few or no empty bands, so VASP's warnings of too few bands and of their order are expected. The energy is minimised until a step gains under 3 meV, or for at most 16 steps (twice, if those still gain over 30), in PBEsol from the ground state's orbitals, and then in each other functional from the last one's. That aims at the state which grows out of the ground state, though where the hole pulls an empty level down, electrons can drift into it. Charges are Bader's, from critic2, and count the hole's own. They're only a rough guide to a shift, since a hole makes its atom's basin swell, and the border between two atoms of one element moves easily. So a species' gain of Bader electrons overstates what the hole draws from the slab, most of all where its atom is bonded to the surface. A bond here is a distance within about 0.4 Å of the sum of two covalent radii.", "scale": "The calculation gives only differences, so each functional is made to match one measured line of each element, which no shift depends on: C 1s at 290.84 eV in CH4 gas (as given by Wang and Chong, 2025); F 1s at 694.31 eV in HF gas (as given by Beach, 1985); O 1s at 539.9 eV in H2O gas (as given by Ozaki et al., 2016); Mg 2p3/2 at 49.5 eV from the Fermi level in magnesium (as given by the X-Ray Data Booklet), with HSE06 made to match r²SCAN on MgCp2 gas instead. ", "known_errors": "Our lab check was on OH, water and small molecules on oxides, half of them on TiO₂. r²SCAN missed 14 measured shifts between two lines of one element in one sample by 0.30 eV on average, or 11% of their mean size (HSE06 by 0.31 eV and PBEsol by 0.29 eV), and by 1.1 at most, and had the right sign in 14 of the 14 of 0.2 eV or more. It missed 4 distances between lines of unlike elements by 0.34 eV on average, or 0.16% (HSE06 by 0.26 eV and PBEsol by 0.53 eV), and by 0.5 at most. That met our own marks. It had no case like this one, with such a species on this sort of substrate, so these values' errors may be larger. The scale of Mg is set in a metallic crystal, and carries over to other materials less well. On such scales r²SCAN's binding energies of gases were off from measurements by -0.1 to +0.1 eV for Sn, -1.2 to -0.3 eV for Ti, -1.1 to -0.3 eV for Cr, +0.3 to +0.4 eV for Fe and +0.2 to +0.9 eV for Co (at most 0.3%), and no other element was tested. A distance between such a line and another element's has that error too, and shifts between like compounds should be surer. On the molecules by which we chose the PAW files, r²SCAN's shifts differed on average from those of all-electron PySCF, whose whole core relaxes, by 0.05 eV for C (1%; 10 molecules; 0.03 eV in the final-state part alone), 0.03 eV for F (3%; 8 molecules; 0.01 eV in the final-state part alone), 0.03 eV for O (2%; 8 molecules; 0.05 eV in the final-state part alone) and 0.29 eV for Mg (12%; 4 molecules; 0.07 eV in the final-state part alone). In tests on a few insulators and semiconductors, a line moved by 0.03 eV on average and 0.16 at most with the holes twice as far apart, at the same coverage (21 holes, in PBEsol); by 0.03 eV on average and 0.10 at most with a thicker slab (9 holes, in PBEsol); by 0.01 eV on average and 0.08 at most with a finer k-mesh (15 holes, in PBEsol); by 0.03 eV on average and 0.13 at most with a cutoff of 600 eV and exact projectors (9 holes, in r²SCAN). Between our thin slabs of one compound, the distance of the substrate's own lines from each other varies by up to about 0.4 eV (0.7 in SrTiO₃). No shift of a surface species from a free molecule was checked against measurements, and such a one also has the error of the face's vacuum level. The lines are for this coverage, and include the field of the species in the other cells. In three PBEsol tests outside metals, a quarter of the coverage moved a line by 0.14 to 0.37 eV, or 14 to 27% of the species' change to the vacuum level. A line also depends on its structure: bonds 0.02 Å shorter moved one molecule's Hf 4f by 0.22 eV.", "substrate": {"about": "Its own lines are of a hole on one atom near the clean slab's middle, which is only 3 Å under its outermost atoms, moved by their initial-state shifts to the mean of that element's atoms there.", "binding_energy_eV": {"Mg 2p3/2": {"r²SCAN": 51.51, "HSE06": 51.55, "PBEsol": 51.35}, "O 1s": {"r²SCAN": 532.23, "HSE06": 532.09, "PBEsol": 532.36}}, "electronic_permittivity_in_the_slab's_middle_in_r²SCAN": 2.9, "change_of_the_vacuum_level_from_the_clean_face's_in_r²SCAN_eV": 1.99}, "lines": [{"line": "C 1s", "atom": "C1", "which_is": "C in CF2, bonded to 2 F, and to O of the surface", "atoms_like_it_with_itself": 1, "bond_lengths_ang": {"F": [1.42, 1.42], "surface O": [1.49]}, "height_over_the_clean_face's_outermost_heavy_atom_ang": 1.6, "binding_energy_eV": {"r²SCAN": 291.51, "HSE06": 291.7, "PBEsol": 291.55}, "shifts": [{"from": "free CF2's C bonded to 2 F", "eV": {"r²SCAN": -6.69, "HSE06": -6.87, "PBEsol": -6.57}, "initial-state_part_in_r²SCAN_eV": -4.08, "final-state_part_in_r²SCAN_eV": -2.61}], "in_r²SCAN": {"bader_charge_without_and_with_the_hole_e": [1.19, 0.74], "species'_gain_of_bader_electrons_with_the_hole": 0.63, "correction_for_the_hole's_images_already_included_eV": 3.31}}, {"line": "F 1s", "atom": "F2", "which_is": "F in CF2, bonded to C", "atoms_like_it_with_itself": 2, "bond_lengths_ang": {"C": [1.42]}, "hydrogen_bonds": ["accepted from O, 2.19 Å from the H"], "height_over_the_clean_face's_outermost_heavy_atom_ang": 2.3, "binding_energy_eV": {"r²SCAN": 688.91, "HSE06": 688.81, "PBEsol": 689.0}, "shifts": [{"from": "free CF2's F bonded to C", "eV": {"r²SCAN": -6.58, "HSE06": -6.65, "PBEsol": -6.53}, "initial-state_part_in_r²SCAN_eV": -4.82, "final-state_part_in_r²SCAN_eV": -1.76}], "in_r²SCAN": {"bader_charge_without_and_with_the_hole_e": [-0.71, 0.04], "species'_gain_of_bader_electrons_with_the_hole": 0.22, "correction_for_the_hole's_images_already_included_eV": 3.39}}, {"line": "O 1s", "atom": "O3", "which_is": "surface O bonded to H and 3 Mg, and to C of the species", "atoms_like_it_with_itself": 1, "bond_lengths_ang": {"H": [0.99], "Mg": [2.21, 2.27, 2.41], "species C": [1.49]}, "hydrogen_bonds": ["donated to O, 1.93 Å from the H"], "height_over_the_clean_face's_outermost_heavy_atom_ang": 0.3, "binding_energy_eV": {"r²SCAN": 536.03, "HSE06": 535.96, "PBEsol": 536.03}, "shifts": [{"from": "the substrate's own line", "eV": {"r²SCAN": 3.8, "HSE06": 3.87, "PBEsol": 3.66}, "initial-state_part_in_r²SCAN_eV": 3.31, "final-state_part_in_r²SCAN_eV": 0.49}], "in_r²SCAN": {"bader_charge_without_and_with_the_hole_e": [-1.33, -0.84], "correction_for_the_hole's_images_already_included_eV": 3.17}}], "agreement_of_the_functionals": {"shifts_whose_sign_they_agree_on": 3, "shifts_whose_sign_they_disagree_on": 0, "their_mean_span": "0.21 eV, or 4% of the shifts' mean size"}, "clean_face's_top_atoms'_binding_energies_in_r²SCAN_eV": ["O bonded to H and 3 Mg, 0.0 Å deep: 534.41", "O bonded to 6 Mg, 2.3 Å deep: 532.23"], "structure": {"about": "In Å, with z along the outward normal. The atoms with lines are numbered, and the rest of the species and the slab's nearest atoms follow.", "cell_ang": [[10.276, 0.0, 0.0], [-5.138, 8.899, 0.0], [0.0, 0.0, 21.0]], "atoms": ["C1 0.00 0.00 0.00", "F2 -1.23 -0.30 0.64", "O3 -0.49 0.53 -1.30", "F 0.34 1.21 0.66", "H -1.15 1.24 -1.08", "H 1.67 -0.93 -0.77", "H -2.80 -1.02 -0.70", "H 1.98 1.79 -0.69", "Mg 0.48 1.90 -2.73", "Mg -2.21 0.33 -2.78", "Mg 0.46 -1.14 -2.77", "H -0.31 -2.33 -0.71", "H -0.29 3.32 -0.67", "O -2.91 1.81 -1.60", "O -0.42 3.31 -1.62", "O 2.11 -1.08 -1.63", "O 2.14 1.86 -1.63", "O -1.28 1.84 -3.86", "O -2.98 -1.10 -1.64", "H -3.18 1.76 -0.68", "O -0.42 -2.54 -1.64", "O 1.26 0.39 -3.90", "O -1.27 -1.09 -3.90", "Mg -2.14 3.36 -2.65"]}, "run_times": ["the ground state of a slab in VASP, in PBEsol and then r²SCAN and then HSE06, with its answer to a field (111 atoms): 468 s on 16 vCPUs (Intel Xeon).", "a core hole of a slab in VASP, in PBEsol and then r²SCAN and then HSE06, 3 runs (111 atoms): 371 to 392 s each on 16 vCPUs (AMD EPYC)."]}